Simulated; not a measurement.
{"formula": "Na2Ga2GeS6", "space_group": "Fdd2", "property": "electronic permittivity and Born charges", "method": {"name": "HSE06 perturbation theory, with the ions held, on the structure from r²SCAN", "program": "dft", "known_error": "In our tests of HSE06 on 19 crystals without moments, the electronic permittivity was typically 2% from the measured one, and at worst 35% too low."}, "notes": ["Those differ slightly, which adds to the error of any difference between the runs, and can by itself fail a check.", "The indices and the reflectance, at normal incidence, hold well below the gap and above the vibrations, and the polarisability is by Clausius and Mossotti's relation. A single permittivity is a mean over directions, and the single index and the reflectance follow from the mean electronic permittivity. The principal indices are listed lowest first, and the birefringence is their spread.", "Tensors have x along a and y in the plane of a and b, and a Born tensor is that of the atom at its site's listed position, with a row for each direction of the field. An element's sites are numbered in the structure's order.", "The structure's stability wasn't tested in HSE06.", "The remaining notes are on the crystal's structure and ground state.", "The gap in r²SCAN is typically 20 to 30% too narrow, by our tests."], "caution": "Some of these results are doubtful; see the notes after them.", "values": {"electronic_permittivity": 4.14, "refractive_index": 2.04, "principal_refractive_indices": [1.966, 2.056, 2.082], "birefringence": 0.116, "reflectance_below_the_gap": 0.116, "electronic_polarisability_Å3_per_formula_unit": 31.9, "electronic_permittivity_tensor": [[4.23, 0, 0], [0, 4.33, 0], [0, 0, 3.86]], "born_charges_e": [{"site": "Na", "mean": 1.24, "tensor": [[1.15, -0.1, -0.23], [0.03, 1.21, -0.04], [-0.05, -0.11, 1.36]]}, {"site": "Ga", "mean": 2.47, "tensor": [[2.72, 0.45, 0.49], [0.26, 2.75, -0.14], [0.57, 0.32, 1.93]]}, {"site": "Ge", "mean": 2.7, "tensor": [[2.73, -0.49, 0], [0.67, 3.17, 0], [0, 0, 2.18]]}, {"site": "S1", "mean": -1.64, "tensor": [[-1.38, 0.62, -0.01], [0.49, -2.09, -0.02], [0.15, -0.21, -1.46]]}, {"site": "S2", "mean": -1.75, "tensor": [[-2.23, 0.07, 0.65], [0.07, -1.36, -0.08], [0.58, -0.03, -1.65]]}, {"site": "S3", "mean": -1.67, "tensor": [[-1.64, 0.3, 0.47], [0.41, -2.09, -0.49], [0.38, -0.51, -1.27]]}]}, "structure": {"cell": {"a": 12.588, "b": 22.667, "c": 7.322}, "sites": [["Na", "16b", 0.0834, 0.2049, 0], ["Ga", "16b", 0.1092, 0.1171, 0.538], ["Ge", "8a", 0, 0, 0.2536], ["S", "16b", 0.0502, 0.4251, 0.5806], ["S", "16b", 0.0643, 0.3612, 0.0689], ["S", "16b", 0.1109, 0.2735, 0.6763]], "relaxed_in": "r²SCAN", "starting_structure": "a measured one from the Crystallography Open Database"}, "ground_state": {"method": "r²SCAN", "program": "dft", "energy_above_hull_meV_per_atom": 0, "magnetic_order": "none"}, "notes_on_the_results": {"notes": ["The field's k-mesh was a little too coarse. So HSE06's response is corrected by two thirds of the change that r²SCAN shows from that mesh to a converged one, since HSE06's electronic permittivity changed by about that share in our tests. Uncorrected, the mean electronic permittivity is 4.08."]}, "run_times": {"this_property": ["HSE06 single point (22 atoms, 9 k-points): 22 s on 16 vCPUs (AMD EPYC).", "HSE06 DFPT permittivity and Born charges with their ground state (22 atoms, 9 k-points): 13 min on 32 vCPUs (AMD EPYC).", "r²SCAN DFPT permittivity and Born charges with their ground state (22 atoms, 9 k-points): 87 s on 16 vCPUs (AMD EPYC).", "r²SCAN DFPT permittivity and Born charges with their ground state (22 atoms, 21 k-points, further k-points of its own for the field's response): 15 s on 16 vCPUs (AMD EPYC).", "Together these used 7.3 vCPU-hours."]}}